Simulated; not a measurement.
{"material": "Pnma TiSi(110) on Fm-3m LaMg₃(100)", "family": "joints between two conductors", "design": {"substrate": "LaMg3", "film": "TiSi", "fit": 1}, "method": "One abrupt interface between two stoichiometric slabs in vacuum, at 0 K, with the film strained to the substrate. Indices are on the axes of each space group's standard setting. Each crystal was relaxed beforehand in r²SCAN+rVV10 in VASP. The learned potential PET-MAD ranked its faces and endings, and with D3 chose the arrangement, and but for magnetic metals and some other magnets set the film's thinning and inner displacements and each slab's far face, which DFT holds as they are. r²SCAN+rVV10 in our DFT code (PAW, 480 eV, dipole correction) relaxed up to 6 Å on each side of the interface, and the same atoms of each slab alone, for up to three pairs of endings. The values are those of the pair with the highest work of separation less the cost of its two cuts, which is the potential's less what the bare slabs gain in DFT.", "check_against_measurements": {"summary": "The works were compared with published values for 30 pairs. The 6 pairs of solid elements, whose values rest on estimated surface energies, were 0.27 J/m² off (root mean square), but the 24 of a metal on a carbide, nitride or boride, mostly measured as liquid drops and then raised by 28% (the median by which the solid metals' calculated surface energies exceed their liquids' measured surface tensions), were 1.3 J/m² too high on average, and their differences hardly beat predicting none (1.15 against 1.26 J/m²). The work functions of 41 faces, nearly all of elements, were 0.31 eV off, and 0.11 eV too low on average. Works between other compounds, and the distance, are unchecked. About a fifth of the library was added after this comparison: most of its magnets, ordered alloys and semimetals, every crystal of over 24 atoms, and those with Pr, Nd or a noble gas.", "properties": {"work of separation": {"bar": "missed, with an error in a change of 1.18 J/m², against a bar of 0.45 and 1.44 for predicting no change", "least_change_taken_as_resolved": "1.45 J/m²"}, "contact potential": {"bar": "missed, with an error in a change of 0.41 eV, against a bar of 0.30 and 0.82 for predicting no change", "least_change_taken_as_resolved": "0.45 eV"}}}, "warnings": ["Nothing tests how far the two crystals would react in time, or whether this interface could be grown. Other faces, endings or oxygen contents can give very different values."], "substrate": {"formula": "LaMg3", "space_group": "Fm-3m", "lattice_lengths_A": [7.47, 7.47, 7.47], "face": "(100)", "cells_in_the_ending": 1, "outer_planes_before_relaxing": "LaMg, Mg₂ at 1.9 Å", "on_the_relaxed_bare_face": "each element's outermost atom lies at a depth of 0.0 Å for La and 0.3 Å for Mg", "bare_work_function_eV": 3.1}, "film": {"formula": "TiSi", "space_group": "Pnma", "lattice_lengths_A": [6.5, 3.627, 4.988], "face": "(110)", "cells_in_the_ending": 1, "outer_planes_before_relaxing": "Ti, Si₂ at 0.6 Å, Ti at 1.1 Å, Ti at 1.6 Å", "on_the_relaxed_bare_face": "each element's outermost atom lies at a depth of 0.0 Å for Ti and 0.1 Å for Si", "note": "The lattice lengths are the unstrained crystal's, and the bare levels the strained film's.", "bare_work_function_eV": 4.11}, "fit": "3 cells of TiSi(110) on 4 of LaMg₃(100), with [1-10] along [001], in 111.6 Å² and 160 atoms; the film is strained by +0.4% and −0.2% in the plane and +0.2% along its normal", "values": {"work_of_separation_J_per_m2": 2.04, "shortest_distance_across_A": 2.72, "contact_potential_eV": 1.0}, "standard_errors": {"contact_potential_eV": 0.14, "shortest_distance_across_A": 0.06}, "definitions": {"work_of_separation_J_per_m2": "The energy to part the interface into two relaxed slabs, with the film still strained.", "shortest_distance_across_A": "The shortest distance between an atom of the substrate and one of the film.", "contact_potential_eV": "The film's work function less the substrate's, on the bare faces that join.", "standard_errors": "Rough allowances for tied endings, a field in a slab, charge in r²SCAN's bands or a semimetal's gap on the k-mesh. They aren't statistical, and leave out the method's own error."}, "search": ["the learned potential PET-MAD, with D3's dispersion, relaxed 32 placings of 4 pairs of endings, and has a work of separation of 2.39 J/m² for this one", "LaMg₃ ends, before relaxing and in one cell of its face, in LaMg, Mg₂ at 1.9 Å", "TiSi ends, before relaxing and in one cell of its face, in Ti, Si₂ at 0.6 Å, Ti at 1.1 Å, Ti at 1.6 Å"], "other_endings": ["in the same DFT with TiSi ending in Si, Ti at 0.4 Å, Ti at 0.9 Å, Si₂ at 1.4 Å (the cut goes through a plane of Si₂, and leaves it partly filled, with Si), which ranks 0.06 J/m² behind: contact potential +1.27 eV and work of separation 2.04 J/m², with a bare work function of 4.38 eV for TiSi and Si–Mg nearest across (its joined cell's furthest atom, of La, moved 0.95 Å)", "in the same DFT with LaMg₃ ending in Mg₂, LaMg at 1.9 Å and TiSi ending in Si, Ti at 0.4 Å, Ti at 0.9 Å, Si₂ at 1.4 Å (the cut goes through a plane of Si₂, and leaves it partly filled, with Si), which ranks 0.15 J/m² behind: contact potential +1.01 eV and work of separation 1.94 J/m², with a bare work function of 3.37 eV for LaMg₃, a bare work function of 4.38 eV for TiSi and Si–Mg nearest across (its joined cell's furthest atom, of Mg, moved 2.77 Å; less sure, for a rearranged joined cell)", "another pair of endings ties with the first, in this ranking or in the potential's alone, so its values could have come first"], "bonding": "shortest distance across 2.72 Å (Si–Mg, the film's atom first); contacts within 1.17 times their covalent radii and 0.7 Å of both atoms' shortest: Si–Mg 3.6 per nm² at 2.72–2.89 Å, Ti–Mg 7.2 per nm² at 2.81–3.48 Å, Si–La 9.9 per nm² at 2.86–3.37 Å, Ti–La 7.2 per nm² at 2.96–3.52 Å", "structure": {"cell_A": [[5.282, 5.282, 0.0], [-10.564, 10.564, 0.0], [0.0, 0.0, 40.32]], "symbols": "Mg Mg La Mg Mg Mg La Mg Mg Mg La Mg Mg Mg La Mg Mg Mg La Mg Mg Mg La Mg Mg Mg La Mg Mg Mg La Mg Mg Mg La Mg Mg Mg La Mg Mg Mg La Mg Mg Mg La Mg Mg Mg La Mg Mg Mg La Mg Mg Mg La Mg Mg Mg La Mg Ti Si Si Ti Ti Si Si Ti Ti Si Si Ti Ti Si Si Ti Ti Si Si Ti Ti Si Si Ti Ti Si Si Ti Ti Si Si Ti Ti Si Si Ti Ti Si Si Ti Ti Si Si Ti Ti Si Si Ti Ti Si Si Ti Ti Si Si Ti Ti Si Si Ti Ti Si Si Ti Ti Si Si Ti Ti Si Si Ti Ti Si Si Ti Ti Si Si Ti Ti Si Si Ti Ti Si Si Ti Ti Si Si Ti Ti Si Si Ti", "substrate_atoms": 64, "positions_from_the_learned_potential_A": [[-2.64, 5.28, 6.9], [-5.29, 7.92, 6.9], [-2.64, 7.92, 8.87], [0.0, 10.56, 8.84], [-5.28, 7.92, 10.71], [-2.64, 5.28, 10.71], [0.0, 10.56, 12.53], [-2.64, 7.92, 12.53], [-2.64, 5.28, 14.4], [-5.28, 7.92, 14.4], [-2.66, 7.99, 16.23], [-0.04, 10.57, 16.01], [-5.36, 7.63, 18.03], [-2.96, 5.22, 17.85], [-4.83, 5.22, 20.56], [-2.76, 7.73, 19.51], [-2.64, 10.56, 6.9], [-5.29, 13.2, 6.9], [-7.92, 7.92, 8.87], [-5.28, 10.56, 8.84], [-5.28, 13.2, 10.71], [-2.64, 10.57, 10.71], [-5.28, 10.56, 12.53], [-2.64, 13.2, 12.53], [-2.64, 10.56, 14.4], [-5.28, 13.2, 14.4], [-2.73, 13.18, 16.34], [-5.29, 10.55, 16.23], [-5.14, 13.63, 18.58], [-2.14, 10.58, 18.31], [-5.06, 10.44, 19.65], [-7.83, 8.35, 20.48], [-7.92, 10.56, 6.9], [-0.0, 2.64, 6.9], [2.64, 2.64, 8.87], [-5.28, 15.84, 8.84], [0.0, 2.64, 10.71], [-7.92, 10.57, 10.71], [0.0, 0.0, 12.53], [2.64, 2.64, 12.53], [-7.92, 10.56, 14.4], [0.0, 2.64, 14.4], [-7.74, 13.25, 16.34], [-10.54, 10.57, 16.21], [0.06, 2.66, 17.87], [-8.05, 10.6, 18.17], [0.15, 0.91, 20.54], [-7.74, 13.33, 19.9], [2.64, 5.28, 6.9], [-0.0, 7.92, 6.9], [-2.64, 2.64, 8.87], [0.0, 5.28, 8.84], [0.0, 7.92, 10.71], [2.65, 5.28, 10.71], [0.0, 5.28, 12.53], [2.64, 7.92, 12.53], [2.64, 5.28, 14.4], [0.0, 7.92, 14.4], [2.61, 7.84, 16.24], [-0.0, 5.32, 16.17], [0.01, 8.27, 18.07], [2.82, 5.33, 18.36], [-0.32, 5.42, 19.61], [2.59, 7.94, 19.86], [-0.3, 1.87, 33.42], [-2.64, 3.05, 33.34], [1.56, 3.5, 33.12], [-0.83, 4.77, 32.47], [3.87, 4.2, 32.04], [1.57, 5.49, 31.87], [0.28, 0.68, 31.36], [3.32, 7.15, 30.98], [0.98, 3.02, 30.54], [-1.25, 4.17, 30.08], [2.74, 4.71, 29.84], [0.41, 5.99, 29.44], [5.06, 5.39, 28.93], [2.72, 6.69, 28.54], [1.47, 1.91, 28.27], [-0.77, 3.09, 27.85], [2.19, 4.22, 27.38], [-0.06, 5.39, 26.97], [3.97, 5.92, 26.67], [1.62, 7.19, 26.27], [1.0, 1.33, 25.81], [-1.36, 2.62, 25.36], [2.67, 3.15, 25.18], [0.43, 4.29, 24.66], [3.39, 5.43, 24.22], [1.15, 6.65, 23.81], [-0.12, 1.82, 23.47], [-2.44, 3.13, 23.06], [2.24, 2.53, 22.84], [-0.11, 3.76, 22.09], [3.98, 4.18, 21.93], [1.79, 5.41, 21.74], [-3.82, 5.4, 33.42], [-6.16, 6.57, 33.34], [-1.96, 7.03, 33.12], [-4.35, 8.29, 32.47], [0.35, 7.72, 32.04], [-1.95, 9.01, 31.87], [-3.24, 4.2, 31.36], [-0.2, 10.67, 30.98], [-2.54, 6.54, 30.54], [-4.77, 7.69, 30.08], [-0.78, 8.23, 29.84], [-3.11, 9.51, 29.44], [1.54, 8.91, 28.93], [-0.81, 10.21, 28.54], [-2.05, 5.44, 28.27], [-4.29, 6.61, 27.85], [-1.33, 7.75, 27.38], [-3.57, 8.91, 26.98], [0.45, 9.42, 26.66], [-1.89, 10.72, 26.3], [-2.52, 4.86, 25.79], [-4.85, 6.13, 25.4], [-0.83, 6.66, 25.12], [-3.08, 7.83, 24.69], [-0.14, 8.97, 24.17], [-2.39, 10.19, 23.87], [-3.65, 5.38, 23.44], [-5.99, 6.7, 23.23], [-1.3, 6.07, 22.71], [-3.75, 7.44, 22.16], [0.49, 7.72, 21.72], [-1.83, 8.92, 21.84], [-7.34, 8.92, 33.42], [-9.68, 10.09, 33.34], [-5.48, 10.55, 33.12], [-7.87, 11.81, 32.47], [-3.17, 11.24, 32.04], [-5.47, 12.54, 31.87], [-6.76, 7.72, 31.36], [-3.72, 14.19, 30.98], [-6.06, 10.06, 30.54], [-8.29, 11.21, 30.08], [-4.3, 11.76, 29.84], [-6.63, 13.03, 29.44], [-1.98, 12.43, 28.93], [-4.33, 13.73, 28.54], [-5.57, 8.96, 28.27], [-7.81, 10.13, 27.85], [-4.86, 11.27, 27.38], [-7.09, 12.42, 26.98], [-3.07, 12.95, 26.68], [-5.42, 14.24, 26.31], [-6.04, 8.38, 25.81], [-8.38, 9.65, 25.41], [-4.37, 10.2, 25.16], [-6.63, 11.32, 24.66], [-3.64, 12.5, 24.23], [-5.9, 13.64, 23.91], [-7.18, 8.93, 23.44], [-9.5, 10.12, 23.24], [-4.83, 9.69, 22.79], [-7.29, 10.87, 21.92], [-2.95, 11.29, 21.79], [-5.31, 12.52, 21.78]], "relaxed_positions_A": [[-2.64, 5.28, 6.9], [-5.29, 7.92, 6.9], [-2.64, 7.92, 8.87], [0.0, 10.56, 8.84], [-5.28, 7.92, 10.71], [-2.64, 5.28, 10.71], [0.0, 10.56, 12.53], [-2.64, 7.92, 12.53], [-2.64, 5.28, 14.4], [-5.28, 7.92, 14.4], [-2.66, 7.93, 16.2], [-0.02, 10.57, 16.04], [-5.36, 7.66, 18.01], [-2.93, 5.21, 17.92], [-5.0, 5.3, 20.53], [-2.75, 7.74, 19.52], [-2.64, 10.56, 6.9], [-5.29, 13.2, 6.9], [-7.92, 7.92, 8.87], [-5.28, 10.56, 8.84], [-5.28, 13.2, 10.71], [-2.64, 10.57, 10.71], [-5.28, 10.56, 12.53], [-2.64, 13.2, 12.53], [-2.64, 10.56, 14.4], [-5.28, 13.2, 14.4], [-2.69, 13.22, 16.3], [-5.25, 10.58, 16.29], [-5.14, 13.48, 18.53], [-2.24, 10.58, 18.18], [-5.0, 10.33, 19.81], [-7.9, 8.27, 20.41], [-7.92, 10.56, 6.9], [-0.0, 2.64, 6.9], [2.64, 2.64, 8.87], [-5.28, 15.84, 8.84], [0.0, 2.64, 10.71], [-7.92, 10.57, 10.71], [0.0, 0.0, 12.53], [2.64, 2.64, 12.53], [-7.92, 10.56, 14.4], [0.0, 2.64, 14.4], [-7.81, 13.25, 16.36], [-10.55, 10.56, 16.26], [0.04, 2.67, 17.93], [-7.97, 10.59, 18.19], [0.23, 0.83, 20.55], [-7.71, 13.34, 19.94], [2.64, 5.28, 6.9], [-0.0, 7.92, 6.9], [-2.64, 2.64, 8.87], [0.0, 5.28, 8.84], [0.0, 7.92, 10.71], [2.65, 5.28, 10.71], [0.0, 5.28, 12.53], [2.64, 7.92, 12.53], [2.64, 5.28, 14.4], [0.0, 7.92, 14.4], [2.64, 7.86, 16.26], [0.01, 5.32, 16.21], [0.01, 8.25, 18.07], [2.8, 5.35, 18.4], [-0.29, 5.43, 19.69], [2.61, 7.98, 19.97], [-0.34, 1.82, 33.52], [-2.68, 2.99, 33.45], [1.52, 3.45, 33.22], [-0.87, 4.71, 32.57], [3.83, 4.14, 32.15], [1.53, 5.44, 31.97], [0.24, 0.62, 31.46], [3.28, 7.09, 31.09], [0.94, 2.97, 30.64], [-1.29, 4.11, 30.18], [2.7, 4.66, 29.95], [0.37, 5.93, 29.54], [5.03, 5.33, 29.04], [2.68, 6.63, 28.64], [1.43, 1.86, 28.37], [-0.81, 3.03, 27.95], [2.15, 4.17, 27.48], [-0.1, 5.34, 27.06], [3.94, 5.87, 26.76], [1.6, 7.14, 26.37], [0.97, 1.29, 25.89], [-1.38, 2.58, 25.45], [2.65, 3.12, 25.26], [0.41, 4.27, 24.74], [3.36, 5.41, 24.3], [1.13, 6.63, 23.89], [-0.15, 1.81, 23.52], [-2.47, 3.13, 23.18], [2.22, 2.54, 22.91], [-0.14, 3.76, 22.17], [3.98, 4.19, 22.02], [1.77, 5.4, 21.81], [-3.86, 5.34, 33.52], [-6.2, 6.52, 33.45], [-2.0, 6.97, 33.22], [-4.39, 8.23, 32.57], [0.31, 7.66, 32.15], [-1.99, 8.96, 31.97], [-3.28, 4.15, 31.46], [-0.24, 10.62, 31.09], [-2.58, 6.49, 30.64], [-4.81, 7.64, 30.18], [-0.82, 8.18, 29.95], [-3.15, 9.45, 29.54], [1.5, 8.86, 29.04], [-0.84, 10.15, 28.64], [-2.09, 5.38, 28.37], [-4.33, 6.55, 27.95], [-1.37, 7.69, 27.48], [-3.61, 8.86, 27.07], [0.43, 9.38, 26.75], [-1.91, 10.68, 26.38], [-2.54, 4.82, 25.86], [-4.86, 6.09, 25.47], [-0.85, 6.65, 25.21], [-3.1, 7.8, 24.76], [-0.15, 8.96, 24.23], [-2.41, 10.16, 23.96], [-3.67, 5.38, 23.46], [-6.01, 6.69, 23.32], [-1.3, 6.08, 22.82], [-3.77, 7.45, 22.21], [0.48, 7.73, 21.79], [-1.85, 8.95, 21.89], [-7.38, 8.86, 33.52], [-9.72, 10.04, 33.45], [-5.52, 10.49, 33.22], [-7.91, 11.75, 32.57], [-3.21, 11.19, 32.15], [-5.51, 12.48, 31.97], [-6.8, 7.67, 31.46], [-3.76, 14.14, 31.09], [-6.1, 10.01, 30.64], [-8.33, 11.16, 30.18], [-4.34, 11.7, 29.95], [-6.67, 12.97, 29.54], [-2.02, 12.38, 29.04], [-4.37, 13.67, 28.64], [-5.61, 8.9, 28.37], [-7.85, 10.07, 27.95], [-4.89, 11.21, 27.48], [-7.14, 12.37, 27.07], [-3.09, 12.9, 26.78], [-5.44, 14.19, 26.39], [-6.06, 8.33, 25.89], [-8.39, 9.61, 25.5], [-4.38, 10.17, 25.26], [-6.65, 11.29, 24.74], [-3.67, 12.48, 24.3], [-5.93, 13.62, 23.98], [-7.21, 8.91, 23.5], [-9.52, 10.12, 23.34], [-4.85, 9.69, 22.89], [-7.34, 10.85, 22.0], [-2.98, 11.32, 21.92], [-5.34, 12.49, 21.86]], "largest_force_eV_per_A": 0.037}, "run_times": ["structure search with the learned potential PET-MAD and D3 (160 atoms): 232 s on 16 vCPUs (AMD EPYC).", "r²SCAN+rVV10 relaxation of a slab in our DFT code, 7 runs (64 to 160 atoms): 48 to 886 s each on 16 vCPUs (AMD EPYC, Intel Xeon).", "r²SCAN+rVV10 single point of a slab in our DFT code, 7 runs (64 to 160 atoms): 19 to 364 s each on 16 vCPUs (AMD EPYC, Intel Xeon)."]}